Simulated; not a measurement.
{"material": "amorphous Al₅₉Mg₄₁ oxide", "family": "silicate glasses and oxynitrides", "design": {"base": "Al", "second": "Mg", "second_percent": 41, "third": null, "third_percent": 0, "fourth": null, "fourth_percent": 0, "nitrogen": 0}, "nominal_atomic_percent": {"Al": 25.71, "Mg": 17.86, "O": 56.43}, "method": "One cell of this glass, which learned potentials quenched from the melt and DFT then relaxed. One cell's values scatter about the glass's. Springs kept the hot anions from pairing. So fast a quench leaves more disorder than a real glass has, and the composition may really crystallise or unmix. VASP then calculated the cells in r²SCAN+rVV10 at one k-point, without spin. A cell counts as relaxed if no force is over 0.15 eV/Å. A learned potential proposes how the ions follow a strain or a field, and directions in which it slides are pinned. That can leave one cell's modulus a fifth too high. The moduli are Voigt's averages, an upper bound. Neighbours are counted within 1.32 times the cation's usual distance to its three nearest anions, and their means are over the cations. The mean bond length averages each kind of bond's median. The formation energy is from the elements' crystals and molecules, whose runs had their own cutoff and k-meshes, with no correction. The electrons' responses are plain r²SCAN's. The spectrum is of independent electrons on a finer mesh, with the empty bands raised by HSE06's shift. Tauc's line is fitted where α is 30,000 to 200,000 per cm, and no gap is given where it ends well below the cells' lowest transitions. The index is at 633 nm, from ε∞ in a finite field, with that spectrum's dispersion.", "check_against_measurements": {"summary": "Against measurements on dense films and bulk glasses of oxides and oxynitrides, this method's mean error, and its root-mean-square error in a change, were: density 1% low and 5% (45 cases); Young's modulus 18% low and 21% (29 cases); index 1% high and 3% (34 cases); dielectric constant κ 3% low and 37% (76 cases); Tauc gap 13% low and 23% (31 cases, and 1 with no value). Over amorphous materials of all sorts, they were 1% high and 2% for 50 bond lengths, and 1% high and 13% for 53 coordination numbers. No formation energy or thermal conductivity was compared.", "properties": {"density": {"bar": "met", "least_change_taken_as_resolved": "12%"}, "Young's modulus": {"bar": "missed, with an error in a change of 21% (23% among films), against a bar of 11% and 64% for predicting no change", "least_change_taken_as_resolved": "26%"}, "refractive index": {"bar": "missed, with an error in a change of 4.1% among films, against a bar of 3.5% and 19% for predicting no change", "least_change_taken_as_resolved": "7%"}, "dielectric constant κ": {"bar": "missed, with an error in a change of 37% (45% among films), against a bar of 15% and 90% for predicting no change", "least_change_taken_as_resolved": "57%"}, "Tauc gap": {"bar": "missed, with an error in a change of 23%, against a bar of 9% and 39% for predicting no change", "least_change_taken_as_resolved": "26%"}, "mean bond length": {"bar": "missed, with an error in a change of 2.7% among films, against a bar of 2% and 22% for predicting no change", "least_change_taken_as_resolved": "4%"}, "mean coordination number": {"bar": "missed, with an error in a change of 13% (15% among films), against a bar of 10% and 69% for predicting no change", "least_change_taken_as_resolved": "17%"}}}, "atoms_in_the_cell": {"Al": 26, "Mg": 18, "O": 57}, "density_g_per_cm3": 2.999, "youngs_modulus_gpa": 137.092, "mean_coordination": 4.523, "mean_bond_length_angstrom": 1.883, "formation_energy_ev_per_atom": -3.123, "static_dielectric_constant": 9.301, "refractive_index": 1.658, "tauc_gap_ev": 4.914, "bulk_modulus_gpa": 109.661, "shear_modulus_gpa": 53.069, "electronic_dielectric_constant": 2.706, "hse06_gap_between_levels_at_gamma_ev": 5.07, "failures": [], "structure_from_the_learned_potential": {"cubic_cell_side_angstrom": 10.442, "positions_angstrom": {"Al": [[0.251, 5.457, 10.238], [4.322, 1.816, 1.545], [9.963, 10.136, 3.733], [4.641, 0.715, 8.943], [9.413, 10.264, 7.998], [8.848, 7.696, 8.938], [3.703, 8.708, 7.599], [1.836, 5.44, 2.66], [10.102, 7.439, 3.596], [0.191, 4.591, 5.316], [8.414, 4.831, 3.85], [5.063, 5.492, 3.471], [7.55, 1.929, 7.626], [7.509, 4.907, 8.153], [6.311, 2.968, 10.148], [8.906, 3.369, 1.098], [1.734, 5.903, 7.568], [1.757, 0.723, 8.739], [4.572, 4.94, 0.881], [1.937, 8.598, 2.137], [4.55, 5.631, 7.995], [9.568, 0.821, 0.055], [4.817, 9.376, 1.356], [6.063, 3.931, 5.588], [7.898, 8.686, 1.288], [1.283, 1.622, 5.875]], "Mg": [[2.898, 3.769, 5.282], [6.182, 6.789, 5.891], [4.996, 1.31, 4.751], [9.262, 7.266, 6.231], [10.05, 3.209, 8.528], [7.131, 9.083, 4.007], [4.161, 8.726, 4.497], [1.086, 9.048, 6.313], [6.192, 8.384, 9.131], [7.157, 0.84, 2.103], [1.105, 8.48, 9.39], [1.336, 2.843, 0.84], [6.804, 9.65, 6.651], [7.483, 5.714, 0.779], [2.424, 3.4, 8.337], [1.947, 0.992, 3.323], [3.395, 7.271, 10.039], [8.595, 1.732, 5.026]], "O": [[5.22, 9.797, 7.973], [4.082, 5.479, 9.711], [7.429, 2.449, 0.916], [2.004, 7.985, 0.575], [2.776, 9.714, 8.827], [0.498, 6.011, 6.396], [0.25, 10.253, 9.57], [9.225, 3.571, 4.754], [8.309, 0.313, 3.677], [0.832, 0.495, 7.154], [0.256, 1.099, 4.558], [7.92, 9.199, 8.5], [2.966, 8.892, 6.016], [0.854, 9.901, 2.595], [1.09, 4.798, 1.202], [8.573, 4.719, 2.142], [3.339, 1.703, 8.308], [6.552, 2.292, 5.887], [8.422, 10.257, 0.839], [10.197, 7.072, 9.887], [8.921, 1.446, 8.917], [6.412, 9.259, 2.129], [5.624, 9.926, 5.03], [7.555, 8.095, 5.655], [4.69, 0.492, 0.356], [8.336, 3.527, 7.531], [8.24, 6.434, 7.844], [1.521, 4.547, 4.129], [4.754, 3.209, 0.532], [6.13, 1.878, 8.766], [1.281, 7.123, 2.984], [4.921, 8.208, 0.105], [9.516, 6.047, 4.443], [2.654, 1.996, 1.89], [3.544, 5.347, 2.291], [4.647, 4.038, 4.561], [3.19, 4.865, 7.122], [10.047, 2.06, 1.244], [9.317, 4.337, 10.104], [5.043, 7.304, 7.658], [8.338, 0.599, 6.674], [1.144, 4.858, 8.844], [2.472, 7.326, 8.243], [1.017, 3.27, 6.472], [4.9, 6.945, 4.412], [10.266, 8.714, 4.824], [1.168, 2.293, 9.411], [5.917, 5.489, 1.876], [7.666, 7.508, 10.427], [5.401, 1.481, 2.843], [5.972, 4.925, 7.099], [6.705, 4.63, 9.691], [3.539, 9.239, 2.627], [10.136, 8.543, 7.656], [8.805, 8.11, 2.661], [2.864, 1.703, 5.037], [6.861, 5.137, 4.563]]}}, "structure_relaxed_by_dft": {"cubic_cell_side_angstrom": 10.433, "positions_angstrom": {"Al": [[0.251, 5.453, 10.232], [4.317, 1.814, 1.553], [9.958, 10.146, 3.739], [4.628, 0.709, 8.932], [9.415, 10.262, 7.99], [8.84, 7.69, 8.928], [3.706, 8.707, 7.588], [1.83, 5.442, 2.665], [10.078, 7.432, 3.587], [0.185, 4.587, 5.314], [8.405, 4.829, 3.845], [5.055, 5.496, 3.465], [7.548, 1.925, 7.63], [7.5, 4.9, 8.145], [6.299, 2.964, 10.14], [8.898, 3.364, 1.091], [1.735, 5.898, 7.561], [1.758, 0.729, 8.734], [4.569, 4.934, 0.882], [1.924, 8.594, 2.135], [4.549, 5.63, 7.979], [9.557, 0.818, 0.059], [4.799, 9.364, 1.345], [6.057, 3.931, 5.58], [7.878, 8.671, 1.283], [1.29, 1.623, 5.886]], "Mg": [[2.897, 3.765, 5.281], [6.185, 6.783, 5.872], [5.003, 1.291, 4.75], [9.252, 7.259, 6.226], [10.06, 3.211, 8.506], [7.121, 9.065, 3.998], [4.157, 8.723, 4.495], [1.081, 9.04, 6.303], [6.193, 8.376, 9.115], [7.145, 0.829, 2.097], [1.108, 8.477, 9.378], [1.336, 2.839, 0.855], [6.806, 9.642, 6.64], [7.472, 5.718, 0.784], [2.447, 3.41, 8.362], [1.949, 0.988, 3.331], [3.386, 7.25, 10.033], [8.573, 1.734, 5.026]], "O": [[5.222, 9.789, 7.962], [4.083, 5.461, 9.694], [7.422, 2.437, 0.911], [2.004, 7.982, 0.572], [2.784, 9.717, 8.815], [0.48, 5.995, 6.407], [0.258, 10.247, 9.568], [9.22, 3.561, 4.742], [8.302, 0.311, 3.674], [0.821, 0.495, 7.157], [0.267, 1.102, 4.566], [7.921, 9.197, 8.488], [2.958, 8.894, 6.006], [0.842, 9.898, 2.589], [1.079, 4.797, 1.213], [8.561, 4.71, 2.136], [3.338, 1.706, 8.277], [6.542, 2.289, 5.877], [8.417, 10.238, 0.84], [10.189, 7.068, 9.877], [8.922, 1.448, 8.912], [6.393, 9.252, 2.118], [5.626, 9.907, 5.03], [7.557, 8.089, 5.648], [4.682, 0.494, 0.353], [8.333, 3.523, 7.521], [8.225, 6.428, 7.833], [1.522, 4.547, 4.134], [4.747, 3.204, 0.538], [6.12, 1.874, 8.758], [1.272, 7.123, 2.982], [4.913, 8.198, 0.089], [9.512, 6.038, 4.442], [2.65, 1.989, 1.902], [3.537, 5.354, 2.285], [4.639, 4.054, 4.556], [3.188, 4.864, 7.109], [10.039, 2.056, 1.247], [9.322, 4.319, 10.085], [5.04, 7.301, 7.637], [8.334, 0.601, 6.669], [1.163, 4.862, 8.85], [2.476, 7.323, 8.233], [1.007, 3.268, 6.481], [4.908, 6.956, 4.398], [10.255, 8.711, 4.811], [1.18, 2.295, 9.415], [5.913, 5.477, 1.879], [7.65, 7.502, 10.407], [5.401, 1.471, 2.844], [5.964, 4.912, 7.097], [6.704, 4.624, 9.687], [3.525, 9.241, 2.621], [10.135, 8.534, 7.648], [8.757, 8.055, 2.655], [2.868, 1.702, 5.04], [6.861, 5.144, 4.572]]}}, "run_times": ["melt and quench on the learned potential PET-MAD-S 1.6 (with VASP's single points, to correct its pressure), 6 runs (101 atoms): 5,488 to 11,635 s each on 4 vCPUs (AMD EPYC).", "r²SCAN+rVV10 relaxation in VASP, 6 runs (101 atoms): 235 to 512 s each on 16 vCPUs (AMD EPYC, Intel Xeon).", "r²SCAN response to a field in VASP, 4 runs (101 atoms): 535 to 1,122 s each on 16 vCPUs (AMD EPYC).", "r²SCAN+rVV10 force constants in VASP, 4 runs (101 atoms): 511 to 988 s each on 16 vCPUs (AMD EPYC, Intel Xeon).", "r²SCAN+rVV10 elastic constants in VASP, 6 runs (101 atoms): 589 to 1,184 s each on 16 vCPUs (AMD EPYC, Intel Xeon).", "HSE06 levels in VASP, 4 runs (101 atoms): 113 to 137 s each on 16 vCPUs (AMD EPYC).", "r²SCAN optical spectrum in VASP, 4 runs (101 atoms): 352 to 427 s each on 16 vCPUs (AMD EPYC, Intel Xeon)."]}